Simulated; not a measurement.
{"formula": "CoNiGa2", "space_group": "Cmcm", "property": "relaxed structure and formation energy", "method": {"name": "r²SCAN", "program": "dft", "known_error": "On magnetic metals in our tests, it missed measured formation enthalpies by 0.08 eV per atom and volumes by 2% on average. Its competing phases and elements may have used any of our builds. Put on one zero, their energies agreed within 0.13 meV per atom in nine of ten, but about one magnetic run in fifty ended in another state."}, "notes": ["A learned potential took the relaxation's first steps, and DFT finished it. No distortion of lower symmetry was looked for, except any that an order of spins or orbitals brings, so the crystal may be unstable against one.", "The hull is built from a list of measured and predicted phases of these elements, in the same method. Most of those were relaxed by a learned potential and then loosely by DFT, which in a few left the potential's cell as it was.", "In our tests the cohesive energies of 22 transition metals missed by 0.4 eV per atom on average, and a compound carries its elements' errors in proportion.", "The states at the Fermi level are averaged over about 0.1 eV.", "The formation energy is relative to ferromagnetic fcc Co (lower in r²SCAN than its usual form), ferromagnetic fcc Ni and α-Ga.", "r²SCAN puts the magnetic metals Cr, Fe and Co too low in energy beside many of their compounds, so one that has been made can seem unstable, most of all where that element is among its competing phases. In our tests, the formation energies of CoSb, Co₂P, Zr₂Co, HfCo₂, FeGe, FeSi and Cr₃Si lay about 0.1 to 0.2 eV per atom above measured ones, but those of Pt's alloys with Cr or Fe (CrPt₃, FePt, FePt₃ and Fe₃Pt) lay about as far below.", "r²SCAN can give a metal moments that are too large, or that the real one lacks, and can choose the wrong order."], "structure": {"cell": {"a": 5.734, "b": 8.144, "c": 4.082}, "sites": [["Co", "4c", 0, 0.1277, 0.25], ["Ni", "4c", 0, 0.6249, 0.25], ["Ga", "8g", 0.2524, 0.3762, 0.25]], "relaxed_in": "r²SCAN", "before_relaxation": {"source": "a calculated one from the Open Quantum Materials Database", "space_group": "Cmcm", "cell": {"a": 5.533, "b": 8.436, "c": 4.173}, "sites": [["Co", "4c", 0, 0.1254, 0.25], ["Ni", "4c", 0, 0.6414, 0.25], ["Ga", "8g", 0.2465, 0.3814, 0.25]]}}, "values": {"formation_energy_eV_per_atom": -0.278, "energy_above_hull_meV_per_atom": 35, "cohesive_energy_eV_per_atom": 4.04, "band_gap_eV": 0.0, "states_at_fermi_level_per_eV_per_atom": 0.24, "unenhanced_sommerfeld_coefficient_mJ_per_K2_per_mol_of_atoms": 0.56, "density_g_per_cm3": 8.96, "volume_Å3_per_atom": 11.91, "magnetic_order": "ferromagnetic", "kind_of_order_is_decided_in_this_method": true, "net_moment_μB_per_formula_unit": 1.3, "dimensions_of_bonding": 3, "is_polar": false, "nearest_neighbours_Å": {"Co–Ga": 2.49, "Ni–Ga": 2.49}, "neighbours": {"Co": "8 Ga at 2.49 Å, 4 Ni at 2.87 Å and 2 Co at 2.91 Å", "Ni": "8 Ga (4 at 2.49 and 4 at 2.50 Å), 4 Co at 2.87 Å and 2 Ni at 2.88 Å", "Ga": "4 Co at 2.49 Å, 4 Ni (2 at 2.49 and 2 at 2.50 Å) and 6 Ga at 2.84 to 2.90 Å"}, "lowest_mixture_of_other_formulas": [{"formula": "Ni2Ga3", "space_group": "P-3m1", "share_of_atoms": 0.625, "formation_energy_eV_per_atom": -0.426, "structure_is_from": "the Materials Project"}, {"formula": "CoGa", "space_group": "Pm-3m", "share_of_atoms": 0.25, "formation_energy_eV_per_atom": -0.189, "structure_is_from": "the Materials Project"}, {"formula": "Co", "share_of_atoms": 0.125}], "energy_above_that_mixture_meV_per_atom": 35}, "notes_on_the_results": {"notes": ["Another structure of this formula, one from the Materials Project in space group P4/mmm, lies 1 meV per atom below the crystal, which counts as a tie, and has nearly the same volume."]}, "run_times": {"relaxation_and_ground_state": ["The learned potential PET-OMat, first guess at the structure, which DFT may not use (8 atoms): 7 s on 4 vCPUs (Intel Xeon).", "r²SCAN single point, 7 runs (8 atoms): from 10 s (90 k-points, spin-polarised) to 21 s (360 k-points, spin-polarised, light settings) on 4 vCPUs (Intel Xeon), summing to 1.8 min.", "r²SCAN single point, 10 runs (spin-polarised): from 5 s to 31 s (both of those: 16 atoms, 180 k-points, light settings) on 16 vCPUs, summing to 3.2 min.", "r²SCAN relaxation, 4 runs (spin-polarised): from 15 s (8 atoms, 864 k-points, 4 steps) to 29 s (8 atoms, 420 k-points, 6 steps) on 16 vCPUs (Intel Xeon), summing to 93 s.", "r²SCAN single point with band energies (8 atoms, 864 k-points, bands at 352 k-points, spin-polarised): 13 s on 16 vCPUs (AMD EPYC).", "Together these used 87 vCPU-minutes."]}}